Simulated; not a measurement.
{"formula": "KYP2O6", "space_group": "C2/c", "property": "band gap", "method": {"name": "HSE06, without phonons or spin–orbit coupling, but for the values that name the coupling", "program": "dft"}, "notes": ["HSE06's band edges were sought on its k-mesh, at points where the ground state's bands lie at or near their edges, and where its own levels pointed to a narrower gap. So a place that symmetry doesn't fix is usually taken from those bands, and is only rough.", "Coordinates of k are in the reciprocal axes of the conventional cell."], "values": {"band_gap_eV": 6.02, "gap_type": "indirect", "valence_top_at": "near k = (0.44, 0.03, −0.41)", "conduction_bottom_at": "Γ", "least_direct_gap_eV": 6.21, "least_direct_gap_at": "Γ", "band_gap_with_spin_orbit_eV": 6.02}, "structure": {"cell": {"a": 7.451, "b": 11.131, "c": 8.254, "beta": 93.99}, "sites": [["K", "4e", 0, 0.1024, 0.25], ["Y", "4e", 0, 0.6674, 0.25], ["P", "8f", 0.1267, 0.3766, 0.1872], ["O", "8f", 0.0801, 0.3356, 0.0137], ["O", "8f", 0.1849, 0.5085, 0.2014], ["O", "8f", 0.2345, 0.2074, 0.7264]], "relaxed_in": "r²SCAN", "starting_structure": "a calculated one from the Alexandria database"}, "ground_state": {"method": "r²SCAN", "program": "dft", "energy_above_hull_meV_per_atom": 103, "band_gap_eV": 5.17, "magnetic_order": "none"}, "notes_on_the_results": {"notes": ["Spin–orbit coupling doesn't change the gap in r²SCAN on this structure, and so is taken not to change HSE06's."], "on_the_method": {"known_error": "In our tests on 19 crystals other than halides to which it gave over 6 eV, HSE06 missed the measured gap, mostly an edge of absorption, by 0.65 eV on average, and was usually too narrow."}}, "run_times": {"this_property": ["HSE06 single point with band energies (20 atoms, 18 k-points, bands at 5 k-points): 13 s on 16 vCPUs (Intel Xeon).", "r²SCAN+SOC single point with band energies (20 atoms, 30 k-points, with a search for the band edges over many further k-points): 28 s on 16 vCPUs (Intel Xeon).", "Together these used 11 vCPU-minutes.", "Of these, the runs added for a study of the band edges with spin–orbit coupling (methods run: r²SCAN+SOC) used 7.5 vCPU-minutes.", "A calculation may also rest on runs that weren't added for it."]}}